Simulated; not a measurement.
{"formula": "Rb2(O2)2Cl", "space_group": "P4_2/mnm", "property": "magnetic ground state among collinear orders", "method": {"name": "r²SCAN+rVV10", "program": "dft", "known_error": "On oxides and halides that come out as metals without a U in our tests, it told rightly whether a magnet has a net moment or is an antiferromagnet in 25 of 44, and gave moments to 32 of 38 that have no magnetic order. Its competing phases and elements may have used any of our builds. Put on one zero, their energies agreed within 0.13 meV per atom in nine of ten, but about one magnetic run in fifty ended in another state."}, "notes": ["The moments are spins alone, and a site's is that within a sphere whose radius is about 0.4 of its atom's shortest bond.", "r²SCAN+rVV10 can give a metal moments that are too large, or that the real one lacks, and can choose the wrong order."], "caution": "Some of these results are doubtful; see the notes after them.", "structure": {"cell": {"a": 7.89, "c": 5.104}, "sites": [["Rb", "4f", 0.2995, 0.2995, 0], ["Cl", "2a", 0, 0, 0], ["O", "8i", 0.0427, 0.5679, 0]], "relaxed_in": "r²SCAN+rVV10", "starting_structure": "a calculated one from the Alexandria database"}, "values": {"magnetic_order": "ferromagnetic", "kind_of_order_is_decided_in_this_method": false, "net_moment_μB_per_formula_unit": 3.0, "magnetisation_T": 0.22, "site_moments_μB": {"O": 0.45}, "spin_polarisation_at_fermi_level_percent": -100, "whole_band_gap_of_the_insulating_spin_eV": 5.11, "list_of_orders": [{"order": "parallel spins", "energy_meV_per_magnetic_atom": 0}, {"order": "spins opposed in none of the O–O pairs at 2.70 Å, half at 4.34 Å and half at 5.30 Å", "energy_meV_per_magnetic_atom": 1.2}, {"order": "spins opposed in none of the O–O pairs at 2.70 Å, all at 4.34 Å and all at 5.30 Å", "energy_meV_per_magnetic_atom": 2.1}, {"order": "spins opposed in half of the O–O pairs at 2.70 Å, none at 4.34 Å and none at 5.30 Å", "energy_meV_per_magnetic_atom": 9.8}]}, "ground_state": {"method": "r²SCAN+rVV10", "program": "dft", "energy_above_hull_meV_per_atom": 53}, "notes_on_the_results": {"notes": ["By their coarse meshes of k-points, the list's energies can be several meV off.", "The polarisation is averaged over about 0.1 eV, and is negative since it favours the minority spin.", "The magnetic order is undecided, since the lowest states are too close to rank with confidence. One of them has opposed spins and no net moment, and the values are for another.", "This is the lowest state found from 12 collinear starts. The list's distances and energies, per O, are from rougher runs with fewer k-points, on the structure relaxed from parallel spins. With the full k-points, and relaxed only where that promised a gain, the best other state lies 1.4 meV per O higher. The list leaves out further states, from +11.0 up.", "It is a half-metal, with its gap in the majority spin. The crystal's O₂ or O₃ groups have unpaired electrons, which r²SCAN+rVV10 spreads into a band. The superoxides of K, Rb and Cs are really insulators (Kováčik et al., 2012, arXiv:1206.1423), and this crystal may well be one too."]}}